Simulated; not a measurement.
{"material": "amorphous SiO₂/largely crystalline HfO₂ with an oxide layer of 75% Ta and 25% In", "family": "dipole layers between amorphous silica and largely crystalline hafnia", "design": {"dopant": "In", "codopant": "Ta", "share": 75}, "added_cations_1e14_per_cm2": {"In": 1.81, "Ta": 5.44}, "method": "Learned potentials made this structure. NEP89 quenched the two films, and PET-MAD relaxed them, and then, with every mass set to 25 u, melted the middle of the stack at 5000 K, held it at 3200 K for 4.5 ps, cooled it to 1400 K in 9 ps and then to 100 K, and relaxed it. r²SCAN at 500 eV (PAW, Γ point, dipole correction) then relaxed it for up to 12 steps, towards 0.12 eV/Å. Atoms tagged 0 stayed where the potentials put them, and those tagged 2 moved as one body. The undoped stacks' and crystalline oxides' values were calculated beforehand in the DFT code, with the same PAW files. A threshold shift is the vacuum step of a blank, which is the same stack with a layer of HfO₂, less this stack's.", "check_against_measurements": "This method missed its check: for six elements, differences between mean shifts were 0.32 V off, where 0.25 was allowed and predicting no change gives 0.44. That supports a large change's direction, and not its size. The other quantities are unchecked. No measured shift was compared for In.", "limits": "There is no silicon channel, gate metal or fixed charge, and the layer was put at the interface by hand. The potentials have no explicit long-range electrostatics. PET-MAD's energies favour large dipoles more than r²SCAN's do, so it probably exaggerates differences between layers. The slab's free faces can set its gap. The melt's height is fixed by an assumed volume for each oxide, which the added thickness mostly repeats.", "note": "This is one small glass. Its step scatters from glass to glass by 0.6 to 1.2 V, depending on the layer, so only the mean of many is a prediction. A state's shares are as the DFT code divides it among the atoms, and another division would give other shares.", "zero_of_the_shifts": "The blank only adds HfO₂ to HfO₂, which should shift nothing, yet its vacuum step lies 0.26 ± 0.05 V from that of the stack with no layer, for an unknown cause. So the zero of these shifts is unsure by about that much, and those from the blank were mostly more negative than the measured ones. This layer's mean shift is negative from the blank and positive from the stack with no layer, so the calculation doesn't show which way it moves a threshold.", "threshold_shift_of_all_cells_V": {"mean": -0.148, "standard_error": 0.063, "cells": 125, "mean_from_the_stack_with_no_layer": 0.108}, "r2SCAN": {"vacuum_step_hafnia_less_silica_eV": -1.109, "slab_gap_eV": 3.581, "highest_filled_state_shares": {"Si": 0.0, "O": 0.95, "Hf": 0.04, "In": 0.01, "Ta": 0.0}, "lowest_empty_state_shares": {"Si": 0.0, "O": 0.39, "Hf": 0.06, "In": 0.14, "Ta": 0.41}, "threshold_shift_V": -0.744, "largest_force_left_eV_per_angstrom": 0.05, "dopants": {"In": {"effective_coordination_number": 4.7, "oxygen_bond_angstrom": 2.113, "share_of_its_oxygens_on_Si": 0.1, "share_of_its_oxygens_on_Hf": 0.9}, "Ta": {"effective_coordination_number": 5.15, "oxygen_bond_angstrom": 1.946, "share_of_its_oxygens_on_Si": 0.2, "share_of_its_oxygens_on_Hf": 0.6}}, "Si_O_Si_bridges": 45, "oxygens_on_one_Si": 6, "O_O_bonds": 0}, "structure_from_the_learned_potentials": {"cell_angstrom": [10.5, 10.5, 29.0], "elements": "Si Si Si O O O O O Si O O O O O O O O O Si O Si O O O Si O O O O O Si O Si O O Si Si O Si Si Si O O O Si O O O Si O O Si O Si Si O O O O O O O O Si O O O Si Si O Si Si Hf O O Hf Hf O Hf O O O O O O Hf O Hf O Hf Hf O O Hf Hf O O O O Hf O O Hf O O O O Hf Hf Hf O Hf O O O O O Hf O O O O O Hf O Hf Hf O Hf O O O Hf O Hf O O O O O Hf O O O O O O O O O In Ta Ta O O Ta O O O In O O Ta O O Ta O Ta O O", "tags": "10100011001001011011010010101011010110001111011001101101000110010101100012212221222112122222121212221112112111221111212111212122111122222121112111111111111111111111111111", "positions_angstrom": [[4.252, 8.516, 12.508], [5.356, 6.507, 5.636], [5.456, 1.749, 8.944], [4.18, 5.397, 5.475], [1.628, 4.806, 5.403], [1.114, 8.47, 7.57], [4.84, 2.902, 9.881], [5.229, 3.587, 12.339], [8.049, 5.33, 5.848], [6.78, 2.412, 8.3], [5.317, 1.518, 18.246], [6.089, 2.103, 5.784], [2.906, 4.525, 7.699], [2.723, 3.425, 11.384], [0.042, 10.028, 5.771], [7.892, 3.837, 11.744], [5.396, 9.425, 13.212], [6.75, 5.894, 5.042], [2.925, 5.604, 8.977], [4.876, 7.094, 12.046], [1.043, 8.726, 5.978], [5.478, 7.794, 9.588], [2.514, 9.02, 5.418], [9.442, 9.755, 8.104], [1.083, 0.843, 9.252], [4.476, 9.098, 7.322], [1.42, 6.782, 12.107], [7.927, 3.803, 6.356], [1.107, 2.08, 13.059], [8.487, 1.21, 6.553], [8.258, 5.175, 10.849], [2.711, 0.684, 9.485], [0.017, 8.71, 8.728], [0.468, 8.777, 13.598], [3.513, 2.834, 5.762], [1.227, 2.838, 11.627], [6.759, 3.454, 12.862], [0.571, 7.324, 5.317], [4.574, 1.642, 6.135], [4.758, 7.742, 8.156], [4.209, 2.834, 11.362], [0.67, 1.954, 10.375], [5.369, 0.371, 9.828], [3.655, 9.263, 11.182], [0.358, 5.767, 5.756], [0.408, 4.2, 11.777], [0.664, 9.806, 9.763], [5.62, 6.753, 7.218], [9.351, 6.058, 8.282], [1.502, 5.624, 9.828], [8.811, 4.917, 9.321], [4.083, 9.208, 5.741], [4.206, 5.478, 10.038], [0.597, 5.714, 11.238], [9.804, 0.37, 6.975], [9.755, 7.377, 9.149], [4.896, 7.964, 5.017], [0.142, 5.61, 7.377], [4.504, 1.344, 7.74], [3.988, 1.27, 11.779], [3.055, 8.232, 13.548], [0.369, 1.413, 7.68], [4.37, 0.25, 5.317], [5.342, 6.52, 10.611], [9.456, 5.36, 5.021], [8.085, 9.847, 13.084], [3.315, 7.041, 8.322], [1.562, 7.563, 13.534], [3.887, 0.209, 10.532], [8.207, 6.273, 7.168], [3.06, 4.377, 6.076], [7.349, 2.369, 6.764], [4.24, 2.922, 17.128], [9.951, 5.258, 23.927], [6.454, 8.065, 23.982], [7.94, 9.796, 20.103], [1.204, 9.216, 23.552], [9.953, 0.008, 23.928], [8.202, 3.966, 23.556], [3.051, 9.236, 19.758], [1.203, 7.747, 22.161], [1.201, 5.222, 21.969], [2.952, 5.259, 23.923], [8.673, 3.813, 18.909], [6.236, 3.519, 17.03], [2.953, 1.383, 22.453], [10.062, 0.608, 15.098], [8.205, 9.216, 23.556], [6.45, 2.816, 23.983], [6.452, 1.38, 22.458], [1.202, 3.967, 23.551], [8.2, 2.495, 22.17], [4.773, 6.629, 18.355], [2.954, 6.633, 22.453], [8.077, 5.466, 19.858], [4.711, 10.472, 21.97], [6.132, 9.077, 19.869], [2.954, 8.069, 23.978], [4.708, 5.223, 21.971], [4.703, 3.966, 23.553], [0.862, 3.689, 18.813], [2.934, 6.222, 20.283], [0.904, 9.42, 20.095], [8.203, 7.746, 22.167], [9.7, 8.883, 16.42], [7.664, 10.126, 15.51], [8.202, 5.219, 21.973], [8.989, 6.83, 16.589], [9.829, 3.694, 17.198], [1.369, 1.782, 19.051], [4.705, 7.747, 22.165], [9.95, 1.38, 22.456], [9.615, 8.82, 20.39], [6.372, 3.987, 19.759], [0.478, 1.871, 17.052], [6.394, 6.437, 20.407], [8.202, 10.47, 21.973], [4.736, 5.243, 19.836], [6.452, 5.257, 23.93], [2.954, 1.321, 20.274], [10.342, 5.698, 17.511], [0.219, 3.705, 15.304], [1.201, 10.472, 21.969], [7.089, 2.418, 18.699], [9.956, 8.068, 23.979], [4.621, 0.076, 19.633], [4.706, 9.216, 23.554], [1.2, 2.495, 22.162], [1.125, 5.685, 19.351], [4.478, 4.815, 15.864], [6.701, 1.111, 20.295], [10.367, 1.167, 20.254], [6.454, 6.63, 22.457], [4.703, 2.497, 22.164], [9.952, 6.631, 22.455], [6.453, 0.006, 23.932], [2.954, 0.009, 23.922], [8.076, 7.02, 18.395], [2.951, 2.819, 23.977], [8.182, 10.262, 18.222], [3.071, 7.783, 18.241], [0.584, 10.34, 18.289], [9.953, 2.818, 23.98], [9.914, 6.108, 20.35], [3.75, 3.84, 18.712], [1.16, 7.728, 19.02], [6.825, 5.919, 10.766], [1.34, 6.522, 14.724], [2.626, 3.034, 15.736], [4.7, 9.398, 17.769], [2.268, 5.126, 15.795], [6.384, 5.043, 15.808], [6.583, 0.148, 14.088], [2.348, 5.956, 17.655], [8.523, 1.982, 17.175], [9.618, 0.29, 17.056], [5.062, 0.482, 15.355], [9.49, 6.105, 11.402], [3.005, 1.095, 17.598], [6.268, 7.996, 18.027], [6.669, 6.873, 16.186], [6.803, 4.552, 14.051], [3.512, 10.32, 16.282], [2.701, 8.643, 16.452], [8.311, 4.873, 16.28], [1.032, 1.997, 14.956], [8.783, 7.401, 14.591], [9.282, 9.15, 14.393], [6.906, 1.932, 13.461], [2.278, 0.519, 15.054]]}, "structure_after_r2SCAN": {"cell_angstrom": [10.5, 10.5, 29.0], "elements": "Si Si Si O O O O O Si O O O O O O O O O Si O Si O O O Si O O O O O Si O Si O O Si Si O Si Si Si O O O Si O O O Si O O Si O Si Si O O O O O O O O Si O O O Si Si O Si Si Hf O O Hf Hf O Hf O O O O O O Hf O Hf O Hf Hf O O Hf Hf O O O O Hf O O Hf O O O O Hf Hf Hf O Hf O O O O O Hf O O O O O Hf O Hf Hf O Hf O O O Hf O Hf O O O O O Hf O O O O O O O O O In Ta Ta O O Ta O O O In O O Ta O O Ta O Ta O O", "tags": "10100011001001011011010010101011010110001111011001101101000110010101100012212221222112122222121212221112112111221111212111212122111122222121112111111111111111111111111111", "positions_angstrom": [[4.336, 8.492, 12.473], [5.356, 6.507, 5.636], [5.465, 1.734, 8.942], [4.18, 5.397, 5.475], [1.628, 4.806, 5.403], [1.114, 8.47, 7.57], [4.86, 2.886, 9.88], [5.286, 3.556, 12.333], [8.049, 5.33, 5.848], [6.78, 2.412, 8.3], [5.519, 1.485, 18.164], [6.089, 2.103, 5.784], [2.906, 4.525, 7.699], [2.774, 3.439, 11.385], [0.042, 10.028, 5.771], [7.942, 3.801, 11.672], [5.509, 9.392, 13.128], [6.75, 5.894, 5.042], [2.946, 5.598, 8.976], [4.933, 7.06, 12.016], [1.043, 8.726, 5.978], [5.506, 7.791, 9.57], [2.514, 9.02, 5.418], [9.442, 9.755, 8.104], [1.096, 0.84, 9.248], [4.476, 9.098, 7.322], [1.475, 6.761, 12.124], [7.927, 3.803, 6.356], [1.205, 2.048, 13.026], [8.487, 1.21, 6.553], [8.304, 5.16, 10.822], [2.724, 0.653, 9.474], [0.017, 8.71, 8.728], [0.608, 8.808, 13.561], [3.513, 2.834, 5.762], [1.281, 2.837, 11.615], [6.833, 3.432, 12.81], [0.571, 7.324, 5.317], [4.574, 1.642, 6.135], [4.758, 7.742, 8.156], [4.245, 2.815, 11.366], [0.714, 1.967, 10.36], [5.387, 0.355, 9.817], [3.694, 9.237, 11.166], [0.358, 5.767, 5.756], [0.455, 4.19, 11.789], [0.659, 9.81, 9.761], [5.62, 6.753, 7.218], [9.351, 6.058, 8.282], [1.534, 5.618, 9.834], [8.849, 4.893, 9.299], [4.083, 9.208, 5.741], [4.25, 5.465, 10.002], [0.643, 5.704, 11.252], [9.804, 0.37, 6.975], [9.753, 7.378, 9.143], [4.896, 7.964, 5.017], [0.142, 5.61, 7.377], [4.504, 1.344, 7.74], [4.004, 1.251, 11.766], [3.169, 8.206, 13.54], [0.369, 1.413, 7.68], [4.37, 0.25, 5.317], [5.39, 6.501, 10.575], [9.456, 5.36, 5.021], [8.22, 9.825, 12.998], [3.315, 7.041, 8.322], [1.666, 7.564, 13.536], [3.903, 0.187, 10.52], [8.207, 6.273, 7.168], [3.06, 4.377, 6.076], [7.349, 2.369, 6.764], [4.437, 2.9, 17.062], [10.142, 5.226, 23.854], [6.645, 8.033, 23.909], [8.135, 9.762, 20.038], [1.395, 9.184, 23.478], [10.144, -0.024, 23.855], [8.392, 3.934, 23.483], [3.253, 9.194, 19.679], [1.394, 7.714, 22.088], [1.392, 5.19, 21.896], [3.142, 5.226, 23.85], [8.868, 3.775, 18.842], [6.433, 3.498, 16.955], [3.144, 1.35, 22.38], [10.221, 0.606, 15.052], [8.396, 9.183, 23.483], [6.64, 2.784, 23.91], [6.643, 1.347, 22.385], [1.393, 3.934, 23.478], [8.391, 2.463, 22.096], [4.97, 6.58, 18.284], [3.144, 6.6, 22.38], [8.268, 5.432, 19.786], [4.902, 10.44, 21.897], [6.325, 9.048, 19.796], [3.144, 8.036, 23.905], [4.899, 5.19, 21.898], [4.894, 3.934, 23.48], [1.045, 3.668, 18.745], [3.129, 6.191, 20.205], [1.108, 9.395, 20.02], [8.394, 7.713, 22.094], [9.818, 8.89, 16.368], [7.776, 10.094, 15.416], [8.393, 5.187, 21.9], [9.174, 6.813, 16.521], [10.014, 3.694, 17.133], [1.567, 1.772, 18.99], [4.896, 7.714, 22.092], [10.141, 1.348, 22.382], [9.818, 8.802, 20.316], [6.566, 3.955, 19.658], [0.67, 1.859, 16.984], [6.586, 6.398, 20.332], [8.393, 10.438, 21.9], [4.926, 5.2, 19.77], [6.643, 5.224, 23.857], [3.142, 1.283, 20.204], [10.505, 5.692, 17.477], [0.522, 3.745, 15.289], [1.392, 10.439, 21.896], [7.296, 2.369, 18.614], [10.147, 8.036, 23.906], [4.807, 0.051, 19.558], [4.897, 9.184, 23.48], [1.391, 2.463, 22.088], [1.306, 5.66, 19.29], [4.65, 4.799, 15.801], [6.889, 1.085, 20.229], [10.56, 1.148, 20.177], [6.645, 6.598, 22.384], [4.894, 2.465, 22.09], [10.143, 6.599, 22.381], [6.644, -0.026, 23.858], [3.145, -0.023, 23.848], [8.269, 7.015, 18.334], [3.142, 2.786, 23.904], [8.356, 10.336, 18.184], [3.254, 7.725, 18.161], [0.782, 10.323, 18.213], [10.144, 2.786, 23.907], [10.096, 6.075, 20.283], [3.93, 3.792, 18.656], [1.351, 7.696, 18.955], [6.873, 5.905, 10.727], [1.445, 6.555, 14.752], [2.861, 2.966, 15.656], [4.891, 9.374, 17.696], [2.406, 5.071, 15.714], [6.551, 5.025, 15.751], [6.713, 0.117, 13.985], [2.526, 5.911, 17.577], [8.724, 1.992, 17.061], [9.807, 0.291, 17.011], [5.214, 0.446, 15.279], [9.533, 6.088, 11.383], [3.189, 1.066, 17.544], [6.448, 7.96, 17.963], [6.848, 6.856, 16.129], [6.934, 4.54, 13.981], [3.693, 10.288, 16.236], [2.861, 8.625, 16.402], [8.506, 4.86, 16.188], [1.235, 1.954, 14.924], [8.946, 7.396, 14.524], [9.406, 9.152, 14.333], [7.014, 1.914, 13.388], [2.455, 0.489, 14.989]]}, "run_times": ["melt and quench of 2 cells with the learned potential PET-MAD, 64 runs (170 atoms): 2,376 to 5,275 s each on 4 vCPUs (AMD EPYC, Intel Xeon).", "r²SCAN relaxation, 128 runs (170 atoms): 103 to 959 s each on 16 vCPUs (AMD EPYC, Intel Xeon).", "HSE06 single point, 4 runs (170 atoms): 453 to 756 s each on 16 vCPUs (AMD EPYC, Intel Xeon)."]}